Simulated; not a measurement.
{"formula": "Ti2Se3S", "space_group": "Pm", "property": "optical response and colour of a metal", "method": {"name": "r²SCAN+rVV10", "program": "dft", "known_error": "In our tests on 21 metals, its reflectance near 633 nm missed the measured one by 4 percentage points in the median, but by 19 to 28 in copper, TiN and AuAl₂, and in an earlier test by 38 in VN."}, "notes": ["The spectrum is that of independent particles, without local fields or spin–orbit coupling. The free electrons' damping isn't calculated, but taken as 0.1 eV. The transitions between bands are smeared by 0.1 eV, and their lifetimes, which would smooth peaks and dips, are left out.", "A reflectance is a flat surface's at normal incidence, and the colour is that of its mirror reflection in daylight. They and ε are means over polarisations. The film is free-standing and has that mean ε, and the sunlight is AM1.5G. The sphere is far smaller than the wavelength, and a value for a range is a mean over photon energy. The dip is the lowest clear local minimum from 390 to 750 nm, and its place is only rough.", "Local fields would change ε most for light polarised perpendicular to its layers."], "caution": "Some of these results are doubtful; see the notes after them.", "structure": {"cell": {"a": 6.078, "b": 3.509, "c": 6.026, "beta": 89.93}, "sites": [["Ti", "1a", 0, 0, 0], ["Ti", "1b", 0.4925, 0.5, 0.0045], ["Se", "1a", 0.329, 0, 0.2631], ["Se", "1a", 0.6628, 0, 0.7517], ["Se", "1b", 0.8287, 0.5, 0.2585], ["S", "1b", 0.1629, 0.5, 0.7797]], "relaxed_in": "r²SCAN+rVV10", "starting_structure": "a calculated one from the Open Quantum Materials Database"}, "values": {"unscreened_plasma_energy_of_free_electrons_eV": null, "polarisation_of_plasmon_and_onset": "none, as they are those of the mean ε", "lowest_plasmon_eV": null, "interband_onset_eV": null, "reflectance_percent": {"450 nm": 28, "550 nm": 36, "633 nm": 50, "650 nm": 51}, "permittivity_at_633_nm": {"ε1": -2.4, "ε2": 12}, "dip_in_reflectance": {"wavelength_nm": 480, "reflectance_percent": 25}, "interband_ε2": {"0.5 eV": 5.2, "0.75 eV": 11, "1 eV": 12, "1.25 eV": 15, "1.5 eV": 23, "2 eV": 11, "3 eV": 6.5, "5 eV": 8.4}, "plasmonic_quality_−ε1/ε2_at_633_nm": 0.2, "colour_CIELAB": {"L*": 68, "a*": 11, "b*": 14, "C*": 18}, "sunlight_absorbed_by_an_opaque_piece_percent": 58, "daylight_through_a_10_nm_film_percent": 51, "width_of_hyperbolic_range_eV": 0.0, "absorption_of_a_small_sphere_in_water_um2_per_um3": {"400 to 700 nm": 16, "700 to 1350 nm": 3.8}, "mean_interband_ε2_from_800_to_2500_nm": 14}, "ground_state": {"method": "r²SCAN+rVV10", "program": "dft", "energy_above_hull_meV_per_atom": 1, "magnetic_order": "none"}, "notes_on_the_results": {"notes": ["In this method it is a semimetal, whose few free carriers depend on how the Fermi level is smeared. Their plasma energy comes out about 1.2 eV (1.5 along a, 1.5 along b and 0.5 along c), which is too rough to count as a value, and the plasmon gets none either.", "Up to 8 eV, the mean ε₂ of the transitions between bands has local peaks of 22 at 1.6 eV and 12 at 3.9 eV. It is already over 1 at 0.3 eV, the lowest energy that is looked at, so no onset is given.", "At 633 nm, by axis, ε is −7.2 + 15i along a, −7.1 + 15i along b and 7.0 + 6.3i along c. Depending on the polarisation, the reflectance runs from 29 to 61%, a contrast of 31 points by the unrounded values.", "Between 0.5 and 5 eV, a small sphere of it in water absorbs with its most prominent peak at 2.28 eV, where its cross-section for each volume is 24 μm² per μm³ and ε is −0.93 + 6.7i for the polarisation that absorbs most. By 5 eV that cross-section has risen further, to 62. The sphere's plasmon needs ε₁ near −3.5 and a small ε₂.", "From 1.75 eV to 2.33 eV, ε₁ is negative for one polarisation and positive for another, and that is the widest of several such stretches. But to count as hyperbolic it has to be larger in size than ε₂ in both, and no such range is 0.05 eV wide. Within that stretch it comes nearest at 2.00 eV, where ε is −6.3 + 13i along b and 6.9 + 6.1i along c."]}, "run_times": {"this_property": ["r²SCAN+rVV10 single point with independent-particle optics (6 atoms, 450 k-points, 225-point k-mesh for the optics, 88 bands, k·p interpolation between the k-points): 67 s on 4 vCPUs (AMD EPYC)."]}}